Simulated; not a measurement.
{"material": "amorphous SiO₂/largely crystalline HfO₂ with an oxide layer of 75% Gd and 25% V", "family": "dipole layers between amorphous silica and largely crystalline hafnia", "design": {"dopant": "V", "codopant": "Gd", "share": 75}, "added_cations_1e14_per_cm2": {"Gd": 5.44, "V": 1.81}, "method": "Learned potentials made this structure. NEP89 quenched the two films, and PET-MAD relaxed them, and then, with every mass set to 25 u, melted the middle of the stack at 5000 K, held it at 3200 K for 4.5 ps, cooled it to 1400 K in 9 ps and then to 100 K, and relaxed it. r²SCAN in VASP at 420 eV (PAW, Γ point, dipole correction) then relaxed it for up to 12 steps, towards 0.12 eV/Å. Atoms tagged 0 stayed where the potentials put them, and those tagged 2 moved as one body. A threshold shift is the vacuum step of a blank, which is the same stack with a layer of HfO₂, less this stack's. The learned potential is poor for open 4f shells, so it melted Y in place of Gd, and only the DFT relaxation tells the two apart. There Gd is trivalent, with its 4f electrons held in the core, so their levels are left out of the gap. Our DFT code has no PAW file of Eu, Gd or Yb with 4f in the core, so VASP calculated these cells. The undoped ones are our DFT code's.", "check_against_measurements": "This method missed its check: for six elements, differences between mean shifts were 0.32 V off, where 0.25 was allowed and predicting no change gives 0.44. That supports a large change's direction, and not its size. The other quantities are unchecked. Measured with Gd alone, in other stacks: about −0.35 V from a cap of unknown dose, though +0.11 V without the gate's silicon overlayer (Caraveo-Frescas et al., Applied Physics Letters, 2012). No measured shift was compared for V.", "limits": "There is no silicon channel, gate metal or fixed charge, and the layer was put at the interface by hand. The potentials have no explicit long-range electrostatics. PET-MAD's energies favour large dipoles more than r²SCAN's do, so it probably exaggerates differences between layers. The slab's free faces can set its gap. The melt's height is fixed by an assumed volume for each oxide, which the added thickness mostly repeats.", "note": "This is one small glass. Its step scatters from glass to glass by 0.6 to 1.2 V, depending on the layer, so only the mean of many is a prediction. A state's shares are of its weight inside VASP's PAW spheres, and another division would give other shares.", "zero_of_the_shifts": "The blank only adds HfO₂ to HfO₂, which should shift nothing, yet its vacuum step lies 0.26 ± 0.05 V from that of the stack with no layer, for an unknown cause. So the zero of these shifts is unsure by about that much, and those from the blank were mostly more negative than the measured ones.", "threshold_shift_of_all_cells_V": {"mean": -0.349, "standard_error": 0.066, "cells": 128, "mean_from_the_stack_with_no_layer": -0.084}, "r2SCAN": {"vacuum_step_hafnia_less_silica_eV": -1.081, "slab_gap_eV": 2.379, "highest_filled_state_shares": {"Si": 0.0, "O": 0.93, "Hf": 0.0, "V": 0.0, "Gd": 0.06}, "lowest_empty_state_shares": {"Si": 0.0, "O": 0.17, "Hf": 0.04, "V": 0.79, "Gd": 0.01}, "threshold_shift_V": -0.752, "largest_force_left_eV_per_angstrom": 0.061, "dopants": {"Gd": {"effective_coordination_number": 5.53, "oxygen_bond_angstrom": 2.324, "share_of_its_oxygens_on_Si": 0.62, "share_of_its_oxygens_on_Hf": 0.29}, "V": {"effective_coordination_number": 3.8, "oxygen_bond_angstrom": 1.718, "share_of_its_oxygens_on_Si": 0.0, "share_of_its_oxygens_on_Hf": 0.57}}, "Si_O_Si_bridges": 41, "oxygens_on_one_Si": 14, "O_O_bonds": 0}, "structure_from_the_learned_potentials": {"cell_angstrom": [10.5, 10.5, 30.0], "elements": "Si O O O O Si O Si O O O O O O O O Si O O O O Si Si O Si Si Si Si O O O O O O O O O Si O O O Si Si O O O Si O Si Si Si Si O O Si O O O O O O O Si Si O O Si Si O Si O O Hf O O O Hf O O Hf O Hf Hf Hf O O O Hf Hf Hf O O O O O O O O O O O Hf O Hf Hf O O O Hf Hf O Hf O Hf O O O O O Hf Hf O O O O O Hf O O O O Hf Hf O Hf O O O O O O O Hf Hf O V Gd O Gd O O O O O O O O Gd O Gd Gd O V O Gd O", "tags": "1111100110011010000000000111011101111111110010011001101101101011000000012121111111212112121212121221222211211111112122222122211122122111222212221111111111111111111111", "positions_angstrom": [[1.616, 9.616, 11.655], [6.057, 3.481, 11.479], [0.156, 9.881, 12.341], [1.778, 8.028, 11.381], [4.196, 0.16, 10.665], [8.188, 0.898, 7.098], [1.486, 5.811, 5.45], [4.376, 10.465, 12.286], [0.012, 6.275, 12.458], [5.612, 6.841, 7.446], [10.018, 4.666, 8.709], [8.521, 3.603, 10.689], [2.518, 5.809, 12.545], [2.063, 1.444, 8.07], [8.73, 9.075, 10.688], [3.98, 1.221, 6.121], [5.26, 0.381, 6.692], [0.76, 6.857, 7.765], [5.217, 0.581, 8.292], [10.128, 4.132, 6.202], [8.543, 2.496, 7.425], [6.962, 6.324, 8.245], [1.515, 7.2, 6.359], [6.756, 0.891, 6.286], [4.861, 9.972, 9.4], [1.373, 6.471, 11.583], [9.561, 2.341, 10.867], [1.057, 7.982, 17.518], [9.312, 0.175, 6.124], [6.919, 5.4, 16.317], [7.36, 5.626, 12.279], [0.452, 1.283, 14.344], [3.102, 7.544, 6.572], [2.77, 10.167, 12.664], [5.03, 1.352, 12.864], [5.232, 9.194, 12.704], [6.259, 9.357, 9.982], [0.178, 2.654, 13.572], [1.593, 10.388, 10.244], [10.332, 1.724, 9.527], [6.74, 5.458, 9.666], [5.274, 2.976, 12.819], [1.259, 4.335, 6.163], [4.125, 8.691, 8.707], [1.391, 5.763, 10.118], [7.865, 5.227, 7.379], [2.407, 1.551, 6.439], [8.583, 2.707, 16.886], [10.328, 6.695, 14.077], [0.943, 5.465, 8.586], [9.067, 4.085, 7.458], [7.741, 9.156, 9.395], [5.969, 3.607, 14.165], [0.387, 9.993, 7.989], [9.063, 10.084, 11.938], [10.411, 5.483, 15.153], [1.448, 0.438, 5.743], [8.702, 1.082, 11.462], [3.277, 5.176, 14.908], [7.754, 7.709, 8.677], [0.265, 2.632, 11.919], [8.077, 10.421, 8.444], [7.195, 4.582, 11.021], [2.725, 4.509, 13.513], [0.643, 8.482, 5.806], [5.111, 9.277, 6.367], [0.287, 9.986, 6.365], [4.492, 8.036, 7.25], [2.027, 2.975, 5.706], [0.948, 0.635, 8.99], [1.867, 4.512, 7.666], [0.178, 6.271, 20.389], [8.393, 9.731, 23.012], [5.622, 7.457, 14.929], [4.512, 9.724, 24.498], [7.809, 9.631, 20.922], [0.75, 1.001, 20.411], [7.886, 2.639, 20.88], [10.151, 1.225, 18.838], [3.946, 6.082, 19.181], [4.428, 6.213, 17.08], [6.558, 7.944, 20.379], [0.558, 0.97, 24.109], [3.653, 9.658, 19.282], [7.278, 0.982, 22.729], [8.101, 6.537, 20.9], [2.036, 8.208, 18.888], [5.809, 0.977, 24.123], [9.024, 6.168, 19.103], [3.15, 6.215, 23.018], [2.435, 0.912, 19.311], [1.703, 9.717, 24.536], [1.434, 3.664, 14.009], [4.512, 6.219, 24.5], [10.178, 4.509, 18.342], [1.704, 6.215, 24.537], [2.74, 6.261, 20.9], [6.957, 6.231, 24.55], [1.707, 2.716, 24.536], [8.664, 0.074, 16.214], [4.562, 4.475, 22.535], [0.56, 7.968, 24.113], [4.558, 0.972, 22.537], [0.559, 4.468, 24.112], [3.598, 2.64, 18.988], [8.747, 7.105, 14.235], [4.515, 2.727, 24.492], [3.919, 9.696, 15.69], [9.104, 2.89, 19.04], [1.123, 8.036, 20.798], [5.348, 2.334, 20.195], [6.744, 0.824, 20.54], [5.394, 9.856, 20.293], [1.314, 4.55, 20.587], [9.805, 0.982, 22.525], [7.481, 1.174, 18.654], [9.809, 7.976, 22.53], [4.562, 7.967, 22.54], [9.762, 9.731, 24.483], [5.809, 4.477, 24.125], [8.395, 6.231, 23.018], [4.949, 4.319, 18.854], [7.28, 7.979, 22.732], [6.958, 2.728, 24.544], [6.955, 9.728, 24.542], [0.134, 9.646, 20.592], [6.278, 4.181, 20.477], [2.778, 9.429, 21.005], [2.031, 0.967, 22.721], [9.764, 6.225, 24.491], [0.072, 2.981, 20.548], [8.393, 2.732, 23.014], [3.148, 9.718, 23.019], [1.084, 9.279, 16.606], [6.158, 7.153, 16.849], [6.225, 9.361, 16.927], [9.807, 4.479, 22.529], [2.036, 7.966, 22.728], [7.28, 4.484, 22.734], [2.032, 4.467, 22.723], [3.251, 3.121, 17.026], [9.766, 2.727, 24.485], [5.811, 7.975, 24.127], [3.148, 2.719, 23.014], [1.885, 6.762, 16.779], [7.76, 1.259, 16.9], [4.976, 4.163, 16.141], [6.147, 1.453, 16.062], [3.171, 7.531, 15.114], [5.522, 6.106, 20.533], [7.703, 4.51, 19.15], [3.754, 3.552, 12.768], [9.233, 3.23, 13.93], [0.961, 7.853, 14.308], [8.343, 9.63, 13.29], [4.48, 0.637, 18.014], [7.384, 7.397, 18.591], [8.03, 4.828, 14.426], [2.348, 4.638, 18.865], [1.344, 4.62, 16.656], [10.343, 9.862, 14.867], [2.747, 3.005, 20.854], [5.117, 0.022, 16.518], [10.122, 7.464, 18.02], [6.9, 7.912, 13.169], [4.788, 7.936, 18.898]]}, "structure_after_r2SCAN": {"cell_angstrom": [10.5, 10.5, 30.0], "elements": "Si O O O O Si O Si O O O O O O O O Si O O O O Si Si O Si Si Si Si O O O O O O O O O Si O O O Si Si O O O Si O Si Si Si Si O O Si O O O O O O O Si Si O O Si Si O Si O O Hf O O O Hf O O Hf O Hf Hf Hf O O O Hf Hf Hf O O O O O O O O O O O Hf O Hf Hf O O O Hf Hf O Hf O Hf O O O O O Hf Hf O O O O O Hf O O O O Hf Hf O Hf O O O O O O O Hf Hf O V Gd O Gd O O O O O O O O Gd O Gd Gd O V O Gd O", "tags": "1111100110011010000000000111011101111111110010011001101101101011000000012121111111212112121212121221222211211111112122222122211122122111222212221111111111111111111111", "positions_angstrom": [[1.544, 9.639, 11.64], [6.012, 3.415, 11.341], [0.077, 9.906, 12.297], [1.732, 8.066, 11.322], [4.152, 0.166, 10.634], [8.188, 0.898, 7.098], [1.486, 5.811, 5.45], [4.274, 10.477, 12.257], [-0.038, 6.26, 12.31], [5.612, 6.841, 7.446], [10.018, 4.666, 8.709], [8.461, 3.571, 10.546], [2.502, 5.911, 12.538], [2.063, 1.444, 8.07], [8.724, 9.046, 10.659], [3.98, 1.221, 6.121], [5.26, 0.381, 6.692], [0.76, 6.857, 7.765], [5.217, 0.581, 8.292], [10.128, 4.132, 6.202], [8.543, 2.496, 7.425], [6.962, 6.324, 8.245], [1.515, 7.2, 6.359], [6.756, 0.891, 6.286], [4.861, 9.972, 9.4], [1.354, 6.51, 11.52], [9.505, 2.328, 10.753], [0.969, 7.851, 17.258], [9.312, 0.175, 6.124], [6.868, 5.44, 16.214], [7.318, 5.567, 12.167], [0.472, 1.336, 14.243], [3.102, 7.544, 6.572], [2.677, 10.204, 12.649], [4.93, 1.362, 12.822], [5.084, 9.179, 12.663], [6.258, 9.357, 9.998], [0.122, 2.66, 13.424], [1.578, 10.425, 10.25], [10.291, 1.708, 9.437], [6.676, 5.446, 9.616], [5.198, 2.972, 12.68], [1.259, 4.335, 6.163], [4.125, 8.691, 8.707], [1.45, 5.756, 10.092], [7.865, 5.227, 7.379], [2.407, 1.551, 6.439], [8.45, 2.766, 16.648], [10.229, 6.705, 13.913], [0.943, 5.465, 8.586], [9.067, 4.085, 7.458], [7.734, 9.156, 9.377], [5.875, 3.632, 14.005], [0.387, 9.993, 7.989], [8.989, 10.098, 11.884], [10.267, 5.463, 14.958], [1.448, 0.438, 5.743], [8.644, 1.08, 11.362], [3.247, 5.058, 14.774], [7.754, 7.709, 8.677], [0.224, 2.624, 11.781], [8.077, 10.421, 8.444], [7.147, 4.53, 10.921], [2.692, 4.494, 13.355], [0.643, 8.482, 5.806], [5.111, 9.277, 6.367], [0.287, 9.986, 6.365], [4.492, 8.036, 7.25], [2.027, 2.975, 5.706], [0.948, 0.635, 8.99], [1.867, 4.512, 7.666], [-0.088, 6.227, 20.161], [8.07, 9.679, 22.653], [5.561, 7.361, 14.69], [4.189, 9.672, 24.139], [7.563, 9.599, 20.583], [0.619, 0.937, 20.079], [7.645, 2.597, 20.564], [10.043, 1.233, 18.491], [3.732, 6.078, 18.88], [4.308, 6.225, 16.816], [6.331, 7.929, 20.076], [0.235, 0.918, 23.75], [3.459, 9.608, 18.97], [6.955, 0.93, 22.37], [7.819, 6.444, 20.581], [1.966, 8.005, 18.621], [5.486, 0.925, 23.764], [8.817, 6.126, 18.836], [2.827, 6.163, 22.659], [2.288, 0.854, 18.951], [1.38, 9.665, 24.178], [1.359, 3.711, 13.823], [4.189, 6.167, 24.141], [10.103, 4.444, 18.281], [1.382, 6.163, 24.178], [2.477, 6.183, 20.561], [6.634, 6.179, 24.192], [1.384, 2.664, 24.177], [8.554, 0.093, 15.973], [4.239, 4.423, 22.176], [0.237, 7.916, 23.755], [4.235, 0.92, 22.178], [0.236, 4.416, 23.754], [3.417, 2.599, 18.726], [8.663, 7.131, 14.05], [4.192, 2.675, 24.133], [3.817, 9.633, 15.42], [8.938, 2.822, 18.832], [0.887, 7.98, 20.445], [5.146, 2.326, 19.897], [6.5, 0.795, 20.219], [5.148, 9.834, 20.028], [1.025, 4.492, 20.16], [9.482, 0.93, 22.166], [7.326, 1.182, 18.378], [9.486, 7.924, 22.171], [4.239, 7.915, 22.181], [9.439, 9.679, 24.124], [5.486, 4.425, 23.766], [8.072, 6.179, 22.659], [4.767, 4.3, 18.544], [6.957, 7.927, 22.373], [6.635, 2.676, 24.186], [6.632, 9.676, 24.183], [-0.069, 9.6, 20.197], [6.092, 4.187, 20.141], [2.503, 9.419, 20.657], [1.708, 0.915, 22.362], [9.441, 6.173, 24.132], [-0.146, 2.856, 20.345], [8.07, 2.68, 22.655], [2.825, 9.666, 22.66], [1.049, 9.235, 16.487], [6.034, 7.168, 16.634], [6.173, 9.349, 16.604], [9.484, 4.427, 22.17], [1.713, 7.914, 22.369], [6.957, 4.432, 22.375], [1.709, 4.415, 22.364], [3.129, 2.994, 16.767], [9.443, 2.675, 24.126], [5.488, 7.923, 23.768], [2.825, 2.667, 22.656], [1.766, 6.652, 16.479], [7.628, 1.294, 16.628], [4.928, 4.103, 16.029], [6.012, 1.491, 15.813], [3.142, 7.436, 14.828], [5.287, 6.081, 20.212], [7.544, 4.463, 18.842], [3.685, 3.576, 12.522], [9.16, 3.188, 13.762], [0.863, 7.846, 14.151], [8.218, 9.664, 13.202], [4.381, 0.542, 17.747], [7.256, 7.424, 18.336], [7.964, 4.831, 14.31], [2.214, 4.579, 18.536], [1.266, 4.478, 16.367], [10.32, 9.897, 14.779], [2.45, 2.92, 20.505], [5.016, -0.004, 16.227], [10.024, 7.364, 17.772], [6.822, 7.888, 12.938], [4.66, 7.922, 18.603]]}, "run_times": ["melt and quench of 2 cells with the learned potential PET-MAD, 64 runs (166 atoms): 2,123 to 7,068 s each on 4 vCPUs (AMD EPYC, Intel Xeon).", "r²SCAN relaxation in VASP, 128 runs (166 atoms): 1,186 to 7,533 s each on 16 vCPUs (AMD EPYC, Intel Xeon).", "HSE06 single point in VASP, 4 runs (166 atoms): 1,596 to 2,105 s each on 16 vCPUs (AMD EPYC)."]}